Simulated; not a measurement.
{"formula": "Mo2BC", "space_group": "Cmcm", "property": "relaxed structure and ground state", "method": {"name": "LAK", "program": "VASP 6.6.1", "in_general": "The crystal is relaxed with density functional theory in VASP, a plane-wave PAW code, using LAK, a meta-GGA functional, with spin. DFT starts from a learned potential's guess (PET-MAD or PET-OMat) where that lies near the starting structure, and from the starting structure too where the guess goes far. A few collinear magnetic orders are tried wherever a moment survives, and the relaxation keeps the starting symmetry unless such an order lowers it. All this is at 0 K, for perfectly ordered crystals, without zero-point energy, spin–orbit coupling, a Hubbard U or long-range dispersion forces. VASP gives the energies, forces and stresses, and our own optimiser moves the atoms and the cell, with the stress corrected for the finite cutoff."}, "values": {"volume_Å3_per_atom": 10.55, "density_g_per_cm3": 8.45, "formation_energy_eV_per_atom": -0.214, "band_gap_eV": 0.0, "magnetic_order": "none"}, "structure": {"cell": {"a": 3.121, "b": 17.532, "c": 3.086}, "sites": [["Mo", "4c", 0, 0.0718, 0.25], ["Mo", "4c", 0, 0.315, 0.25], ["B", "4c", 0, 0.472, 0.25], ["C", "4c", 0, 0.1912, 0.25]], "relaxed_in": "LAK", "starting_structure": "a calculated one from the Materials Project", "before_relaxation": {"space_group": "Cmcm", "cell": {"a": 3.115, "b": 17.541, "c": 3.077}, "sites": [["Mo", "4c", 0, 0.0719, 0.25], ["Mo", "4c", 0, 0.3145, 0.25], ["B", "4c", 0, 0.4721, 0.25], ["C", "4c", 0, 0.1912, 0.25]]}}, "notes_on_the_results": {"notes": ["Relaxed Mo₂BC: space group Cmcm, 8 atoms in the primitive cell, 10.55 Å³ per atom, 8.45 g/cm³", "Neighbours: Mo1 has 1 C at 2.09 Å, 6 B (4 at 2.32 and 2 at 2.35 Å) and 10 Mo at 2.95 to 3.12 Å. Mo2 has 5 C (1 at 2.17 and 4 at 2.20 Å), 1 B at 2.75 Å and 12 Mo at 2.96 to 3.16 Å [MoC₅B octahedron, uneven bonds]. B has 2 B at 1.83 Å (115° apart) and 7 Mo (4 at 2.32, 2 at 2.35 and 1 at 2.75 Å). C has 6 Mo (1 at 2.09, 1 at 2.17 and 4 at 2.20 Å).", "Formation energy: −0.214 eV per atom, from bcc Mo (space group Im-3m), α-rhombohedral B (space group R-3m) and graphite (space group P6_3/mmc).", "Magnetism: no moments. No lower state came from starting with parallel spins. The first, coarse run had moments, which died in the relaxation.", "Band gap (LAK): none, so it is a metal. The density of states at the Fermi level, averaged over about 0.1 eV, is 0.37 per eV per atom."]}, "run_times": {"this_calculation": ["VASP, LAK single point, 4 runs (8 atoms): from 95 s (280 k-points, light settings) to 3.8 min (640 k-points) on 4 vCPUs (AMD EPYC), summing to 11 min.", "The learned potential PET-OMat, finite-difference Hessian to precondition DFT's relaxation, 3 runs (8 atoms): 7 to 10 s each on 4 vCPUs (AMD EPYC), summing to 24 s.", "VASP, LAK relaxation, 3 runs (8 atoms): from 3.1 min (640 k-points, 3 steps) to 4.5 min (240 k-points, spin-polarised, 5 steps) on 16 vCPUs, summing to 12 min.", "VASP, LAK single point with band energies (8 atoms, 640 k-points, bands at 239 k-points): 3.2 min on 16 vCPUs (AMD EPYC).", "Together these used 4.8 vCPU-hours."]}}